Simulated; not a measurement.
{"formula": "CuAuS", "space_group": "Cmcm", "property": "electric field gradients and quadrupole couplings", "method": {"name": "r²SCAN", "program": "dft", "known_error": "These runs use's own PAW data, which differ from the ground state's."}, "notes": ["The gradients are for atoms at rest. Vzz is the tensor's principal value of largest size. A coupling is the size of eQVzz/h, for the isotope's tabulated quadrupole moment Q (Stone, IAEA, INDC(NDS)-0833, 2021).", "Spin–orbit coupling is left out, which can move the gradients at and beside Au. In our tests it moved some heavy elements' by next to nothing, and Bi's in Bi₂Se₃ by over half.", "The remaining notes are on the crystal's structure and ground state.", "r²SCAN puts Cu's and Ag's filled d levels too high, so such a compound's gap is typically 0.6 to 1.1 eV too narrow, and can close."], "values": {"sites": {"Cu": {"Vzz_1e21_V_per_m2": -7.47, "asymmetry": 0.46, "isotope": "63Cu", "quadrupole_coupling_size_MHz": 39.8, "highest_NQR_line_MHz": 20.6}, "Au": {"Vzz_1e21_V_per_m2": -42.1, "asymmetry": 0.12, "Vzz_axis": "towards a neighbouring S", "isotope": "197Au", "quadrupole_coupling_size_MHz": 556, "highest_NQR_line_MHz": 279}, "S": {"Vzz_1e21_V_per_m2": -4.92, "asymmetry": 0.57, "isotope": "33S", "quadrupole_coupling_size_MHz": 8.25, "highest_NQR_line_MHz": 4.34}}}, "structure": {"cell": {"a": 4.121, "b": 8.576, "c": 6.991}, "sites": [["Cu", "4c", 0, 0.2377, 0.25], ["Au", "4a", 0, 0, 0], ["S", "4c", 0, 0.8218, 0.25]], "relaxed_in": "r²SCAN", "starting_structure": "a calculated one from the Alexandria database"}, "ground_state": {"method": "r²SCAN", "program": "dft", "energy_above_hull_meV_per_atom": 40, "magnetic_order": "none"}, "notes_on_the_results": {"notes": ["Among the atoms of Au, Vzz lies along 2 different directions.", "By Löwdin's projections in the DFT code, Au's d orbitals hold 9.67 electrons, and dxy + dx²−y² − (dxz + dyz)/2 − dz² is +0.26, with z along the axis of Vzz. These counts move charge from anions to cations, so they compare only between sites with like neighbours, and to about 0.03 electron. A positive imbalance makes Vzz more positive, but uneven p orbitals, which aren't counted, often outweigh it.", "The gradient at Au is less sure than the known error says. Those of linear gold(I) were 11 to 38% too small, and those of square-planar gold(III) up to 1.9 mm/s off, most of all where the measured one is near zero."]}, "run_times": {"this_property": ["r²SCAN single point with electric field gradients (6 atoms, 400 k-points): 17 s on 4 vCPUs (Intel Xeon).", "r²SCAN single point (6 atoms, 400 k-points): 16 s on 4 vCPUs (AMD EPYC).", "Together these used 2.2 vCPU-minutes."]}}